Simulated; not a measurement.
{"material": "amorphous B₄₆Al₂₈Si₂₆ oxynitride with 50% N", "nominal_atomic_percent": {"Al": 12.15, "B": 19.97, "N": 28.3, "O": 28.3, "Si": 11.28}, "how_its_cells_were_made": "The learned potential PET-MAD-S 1.6 cooled 6 melts of about 99 atoms (starting temperature 3900 to 4300 K) at 110 to 120 K/ps, with its pressure corrected to DFT's, to 45% of their starting temperature, and then to 300 K in a few ps. VASP, in r²SCAN+rVV10 without spin, then relaxed each glass's atoms and volume at 0 K. Springs kept the hot anions from pairing. So fast a quench leaves more disorder than a real glass has, and the composition may really crystallise or unmix.", "caution": "Some of these results are doubtful; see the notes after them.", "cell": "Number 2 of 6. One cell's values scatter about the glass's.", "atoms_in_the_cell": {"Al": 12, "B": 20, "N": 28, "O": 28, "Si": 11}, "structure": {"method": "A learned potential's quench, last relaxed in r²SCAN+rVV10 by our DFT code.", "cubic_cell_side_angstrom": 10.411, "positions_angstrom": {"Al": [[0.32, 6.06, 0.39], [2.38, 5.71, 6.3], [8.07, 8.13, 0.37], [3.62, 3.93, 4.32], [7.6, 2.61, 9.01], [3.28, 4.64, 0.81], [0.09, 8.88, 1.33], [0.23, 2.0, 7.74], [3.0, 7.44, 1.11], [9.18, 6.82, 8.07], [2.78, 0.01, 1.03], [6.86, 1.57, 1.21]], "B": [[5.83, 9.58, 6.72], [0.31, 3.7, 2.3], [3.65, 2.5, 2.66], [7.31, 0.91, 5.81], [4.36, 7.78, 7.48], [5.22, 8.88, 1.14], [8.9, 2.5, 1.19], [3.31, 6.83, 3.94], [2.42, 5.74, 9.21], [2.01, 7.82, 8.01], [9.12, 4.38, 8.96], [6.66, 3.3, 5.12], [8.65, 0.34, 10.02], [7.15, 5.65, 9.66], [6.58, 7.71, 8.34], [0.31, 9.48, 8.1], [6.9, 9.44, 2.61], [7.85, 7.49, 3.9], [3.45, 8.33, 5.87], [4.89, 6.37, 9.59]], "N": [[1.17, 10.4, 1.85], [7.91, 2.78, 2.2], [3.61, 6.23, 10.2], [6.86, 8.8, 7.44], [5.21, 7.25, 8.48], [10.32, 2.64, 1.4], [3.7, 3.9, 2.4], [4.63, 8.83, 6.51], [6.53, 8.75, 1.27], [6.0, 0.57, 6.37], [0.39, 1.8, 5.89], [3.01, 7.44, 7.02], [7.84, 4.42, 9.55], [8.38, 1.7, 0.08], [3.9, 9.0, 1.16], [7.26, 8.6, 3.68], [9.32, 7.14, 1.27], [7.61, 7.03, 9.18], [9.55, 0.86, 3.59], [7.43, 2.09, 4.95], [8.5, 0.14, 6.07], [0.22, 5.09, 2.19], [2.88, 8.14, 4.56], [6.89, 0.44, 2.63], [2.82, 4.96, 7.97], [9.63, 8.57, 7.86], [8.66, 6.38, 4.01], [9.15, 9.62, 0.28]], "O": [[9.87, 4.22, 5.07], [3.26, 0.63, 9.84], [5.29, 3.21, 5.49], [5.88, 5.63, 10.17], [0.01, 0.38, 8.23], [5.73, 1.81, 10.33], [1.63, 9.11, 8.1], [9.95, 5.5, 9.09], [3.86, 2.3, 7.48], [2.08, 4.02, 5.42], [3.72, 1.54, 1.6], [9.33, 3.15, 8.29], [1.55, 6.86, 8.83], [3.52, 2.13, 3.94], [0.51, 9.46, 5.25], [0.93, 2.86, 3.38], [0.95, 6.7, 5.68], [6.46, 2.74, 7.73], [8.62, 5.91, 6.72], [3.66, 3.31, 9.93], [1.32, 7.68, 0.76], [0.41, 7.75, 3.28], [1.54, 2.64, 8.57], [7.18, 4.53, 5.04], [1.7, 5.0, 10.34], [3.25, 6.62, 2.62], [3.63, 5.76, 4.82], [7.96, 0.31, 8.77]], "Si": [[8.63, 5.23, 5.29], [7.97, 1.57, 3.41], [0.34, 1.3, 2.45], [8.35, 9.66, 7.55], [4.14, 1.81, 10.39], [10.0, 0.43, 5.22], [0.71, 3.19, 5.03], [9.83, 6.47, 2.74], [5.31, 2.12, 6.81], [1.12, 8.03, 4.74], [2.92, 3.34, 8.34]]}}, "density": {"method": "The volume that VASP's r²SCAN+rVV10 gave after the learned potential's quench.", "known_error": "It was 4% from the measured density (root mean square) in 45 oxide glasses and dense films.", "g_per_cm3": 2.49}, "thermal_conductivity": {"method": "Calculated by the harmonic theory of Allen and Feldman, in r²SCAN+rVV10 without spin, by our plane-wave PAW DFT code. That relaxed the cell's atoms again at its volume, to 0.003 eV/Å, and found its force constants by perturbation theory, at 500 eV and Γ. They were interpolated to 4×4×4 wavevectors, with the long-ranged forces of the Born charges. A mode's diffusivity sums its couplings to the others by the heat flux, and we gave that sum's delta function a Gaussian's standard deviation of 1.9 meV, which is four spacings of the lower half of the modes. The modes have Bose–Einstein statistics, and the structure is frozen at every temperature. Anharmonicity, the long free paths of sound waves, any electrons' heat and a film's interfaces are left out.", "known_error": "It usually reads low, and it failed its check on films. For about 55 bulk oxide glasses at room temperature, it gave a median 0.8 of the measured value, and 0.65 to 1.1 for eight in ten. About a quarter of those were measured as diffusivities, which we multiplied by our own heat capacities. For 19 oxide and nitride films the median was 0.8 too, but that range was 0.5 to 1.6, and it predicted the changes between one laboratory's films no better than assuming none. In–Zn and In–Ga–Zn oxides read 0.45 to 0.75, and no oxide of Hf or Zr could be checked. Other temperatures are nearly unchecked, and the cold values can be much lower still, as Si₃N₄'s was at 100 K.", "at_300_k_w_per_m_k": 1.07, "along_x_y_and_z_at_300_k_w_per_m_k": [1.04, 1.21, 0.976], "by_temperature_w_per_m_k": {"100 K": 0.44, "150 K": 0.667, "200 K": 0.842, "250 K": 0.973, "300 K": 1.07, "400 K": 1.21, "500 K": 1.3, "600 K": 1.35}}, "dielectric_response": {"method": "Perturbation theory in r²SCAN+rVV10 by our DFT code, on a shifted 2×2×2 mesh, with the ions' part from the harmonic modes at Γ. One soft mode can dominate that part in a cell.", "known_error": "These weren't themselves checked against measurements. In 356 oxide cells both constants were a median 2% above those of a method in VASP, whose static constant erred by about 25% against measured oxides. That one was 1.6 to 1.8 times too high for five of nine films with much La or Zr, and only 0.4 to 0.6 of the four highest measured constants, those of Nb₂O₅, SrTa₂O₆, LaLuO₃ and a bismuth borate.", "electronic_dielectric_constant": 3.04, "static_dielectric_constant": 6.57, "mean_born_charges_e": {"Al": 2.78, "B": 2.01, "N": -2.07, "O": -1.83, "Si": 3.25}}, "notes_on_the_results": {"caution": ["In this cell, as last relaxed in r²SCAN+rVV10 by our DFT code, boron has only two neighbours within 2 Å at 2 of 20 sites. The learned potential's fast quench often leaves such atoms, which a real glass needn't have. In r²SCAN+rVV10, cells with them typically have a harmonic mode at 1,800 to 2,100 cm⁻¹, which cells without them lack."]}, "run_times": ["r²SCAN+rVV10 relaxation, perturbation theory with a field and Allen–Feldman sums in our DFT code (99 atoms): 292 s on 16 vCPUs (AMD EPYC)."]}